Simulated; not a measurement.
{"formula": "C24H24BN", "space_group": "I-42m", "property": "effective masses", "method": {"name": "r²SCAN+rVV10 without spin–orbit coupling or phonons, as the bare bands' conductivity masses, averaged over each edge's carriers at 300 K", "program": "The DFT code and BoltzTraP2 26.3.1"}, "notes": ["A carrier's mass is the harmonic mean over directions.", "The distance to the next band is the least at one k-point, among the states within 0.1 eV of the edge.", "Coordinates of k are in the reciprocal axes of the conventional cell.", "The remaining notes are on the crystal's structure and ground state.", "In a crystal of molecules, the gap in r²SCAN+rVV10 was typically 35 to 45% narrower than by G₀W₀ in our tests."], "caution": "Some of these results are doubtful; see the notes after them.", "structure": {"cell": {"a": 11.035, "c": 7.994}, "sites": [["C", "8i", 0.0824, 0.0824, 0.1265], ["C", "8i", 0.2104, 0.2104, 0.3808], ["C", "16j", 0.0398, 0.1925, 0.1925], ["C", "16j", 0.1021, 0.2557, 0.3166], ["H", "8i", 0.0533, 0.0533, 0.4255], ["H", "8i", 0.2422, 0.2422, 0.98], ["H", "16j", 0.0458, 0.2286, 0.8518], ["H", "16j", 0.065, 0.3397, 0.3654], ["B", "2a", 0, 0, 0], ["N", "2b", 0, 0, 0.5]], "relaxed_in": "r²SCAN+rVV10", "starting_structure": "a measured one from the Crystallography Open Database"}, "values": {"electron_mass_mₑ": 3.2, "electron_masses_by_direction_mₑ": {"in the ab plane": 3.4, "along c": 2.8}, "electron_density_of_states_mass_mₑ": 3.8, "effective_density_of_conduction_states_at_300_K_per_cm3": 1.9e+20, "conduction_bottom_at": "near k = (0, 0, 0.34)", "distance_to_the_next_conduction_band_eV": 0.07, "hole_mass_mₑ": 15, "hole_masses_by_direction_mₑ": {"in the ab plane": 17, "along c": 11}, "hole_density_of_states_mass_mₑ": 19, "effective_density_of_valence_states_at_300_K_per_cm3": 2.1e+21, "valence_top_at": "zone-boundary point k = (0.5, 0, 0.5)", "distance_to_the_next_valence_band_eV": 0.0}, "ground_state": {"method": "r²SCAN+rVV10", "program": "dft", "energy_above_hull_meV_per_atom": 188, "magnetic_order": "none"}, "notes_on_the_results": {"notes": ["HSE06 puts the valence top near k = (0.67, 0.33, 0.33), so the holes' masses may differ from these."], "on_the_method": {"known_error": "We have no test on crystals of molecules or on bands as narrow as its electrons' and holes', whose masses depend strongly on the functional, and whose real carriers often hop as small polarons."}}, "run_times": {"this_property": ["r²SCAN+rVV10 single point with band energies, 6 runs (50 atoms, 3×3×3 k-mesh): from 6 s (bands at 1 k-point) to 64 s (bands at 320 k-points) on 16 vCPUs (AMD EPYC), summing to 3.0 min.", "BoltzTraP2, band interpolation and Boltzmann transport (50 atoms, 8 bands, 140 irreducible k-points): 7 s on 4 vCPUs (AMD EPYC).", "Together these used 49 vCPU-minutes."]}}